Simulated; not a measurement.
{"formula": "MoSeS", "space_group": "P-6m2", "property": "electronic permittivity and Born charges", "method": {"name": "HSE06 perturbation theory, with the ions held, on the structure from r²SCAN+rVV10", "program": "dft", "known_error": "In our tests of HSE06 on 19 crystals without moments, the electronic permittivity was typically 2% from the measured one, and at worst 35% too low."}, "notes": ["The indices and the reflectance, at normal incidence, hold well below the gap and above the vibrations, and the polarisability is by Clausius and Mossotti's relation. A single permittivity is a mean over directions, and the single index and the reflectance follow from the mean electronic permittivity. The principal indices are listed lowest first, and the birefringence is their spread.", "Tensors have x along a and y in the plane of a and b, and a Born tensor is that of the atom at its site's listed position, with a row for each direction of the field. An element's sites are numbered in the structure's order.", "The structure's stability wasn't tested in HSE06."], "caution": "Some of these results are doubtful; see the notes after them.", "structure": {"cell": {"a": 3.237, "c": 12.766}, "sites": [["Mo", "1a", 0, 0, 0], ["Mo", "1d", "1/3", "2/3", 0.5], ["Se", "2g", 0, 0, 0.3683], ["S", "2h", "1/3", "2/3", 0.1204]], "relaxed_in": "r²SCAN+rVV10", "starting_structure": "a calculated one from the Alexandria database"}, "values": {"electronic_permittivity": 12.1, "refractive_index": 3.48, "principal_refractive_indices": [2.45, 3.887, 3.887], "birefringence": 1.437, "reflectance_below_the_gap": 0.306, "electronic_polarisability_Å3_per_formula_unit": 10.9, "electronic_permittivity_tensor": [[15.1, 0, 0], [0, 15.1, 0], [0, 0, 6.0]], "born_charges_e": [{"site": "Mo1", "mean": -0.83, "tensor": [[-0.95, 0, 0], [0, -0.95, 0], [0, 0, -0.59]]}, {"site": "Mo2", "mean": -1.46, "tensor": [[-1.86, 0, 0], [0, -1.86, 0], [0, 0, -0.65]]}, {"site": "Se", "mean": 0.72, "tensor": [[0.93, 0, 0], [0, 0.93, 0], [0, 0, 0.28]]}, {"site": "S", "mean": 0.43, "tensor": [[0.47, 0, 0], [0, 0.47, 0], [0, 0, 0.34]]}]}, "ground_state": {"method": "r²SCAN+rVV10", "program": "dft", "energy_above_hull_meV_per_atom": 13, "magnetic_order": "none"}, "notes_on_the_results": {"notes": ["Where the gap without exact exchange is narrow or closed, as it is here, HSE06's electronic permittivity can be far off.", "The remaining notes are on the crystal's structure and ground state.", "At its size, the gap in r²SCAN+rVV10 is typically 20 to 40% too narrow, by our tests, and can be under half the real one."]}, "run_times": {"this_property": ["HSE06 single point (6 atoms, 98 k-points): 14 s on 16 vCPUs (AMD EPYC).", "HSE06 DFPT permittivity and Born charges with their ground state (6 atoms, 98 k-points, 128-point k-mesh for the field's response in a reduced basis, 16-point k-mesh for the exact exchange in that response): 7.8 min on 32 vCPUs (AMD EPYC).", "Together these used 4.2 vCPU-hours."]}}